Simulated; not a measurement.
{"material": "amorphous Si₄₅C₂₂H₂₂N₁₁ at 2.372 g/cm³", "nominal_atomic_percent": {"C": 22.0, "H": 22.0, "N": 11.0, "Si": 45.0}, "how_its_cells_were_made": "Learned potentials (NEPs) cooled 6 melts of about 118 atoms (starting temperature 3300 to 4000 K) at 8 to 29 K/ps, at the stated density. Of several coolings of each, the amorphous one of lowest energy was annealed by the learned potential PET-MAD. The amorphous ones were 1 from NEP89 and 5 from the NEP fitted to PBEsol. VASP, in r²SCAN+rVV10 without spin, then relaxed each glass's atoms at 0 K. Springs hindered gas molecules from forming while it was hot. The density is an input. So fast a quench leaves far more dangling bonds than a real film has, and the composition may really crystallise or unmix.", "cell": "Number 3 of 6. One cell's values scatter about the glass's.", "atoms_in_the_cell": {"C": 25, "H": 25, "N": 13, "Si": 52}, "structure": {"method": "A learned potential's quench, last relaxed in r²SCAN+rVV10 by our DFT code.", "cubic_cell_side_angstrom": 11.127, "positions_angstrom": {"C": [[4.45, 1.13, 8.52], [10.52, 6.44, 6.14], [10.68, 6.12, 0.72], [8.27, 9.76, 7.57], [10.36, 6.32, 4.58], [4.05, 8.82, 6.83], [2.4, 4.95, 4.46], [5.73, 6.86, 9.16], [4.71, 2.89, 6.12], [8.17, 5.85, 1.66], [3.27, 2.44, 6.03], [6.02, 0.05, 6.15], [0.63, 2.26, 9.33], [0.74, 9.4, 7.5], [5.23, 8.85, 4.06], [10.53, 4.95, 3.84], [5.25, 6.13, 6.04], [7.03, 9.6, 8.47], [1.47, 1.41, 8.7], [8.52, 7.16, 9.9], [9.8, 3.39, 1.24], [0.03, 2.2, 10.64], [7.14, 4.1, 5.09], [10.61, 3.35, 0.03], [4.34, 10.86, 8.64]], "H": [[1.09, 7.56, 9.53], [0.85, 10.47, 7.33], [7.12, 7.69, 6.96], [1.34, 8.87, 6.75], [0.42, 3.18, 8.81], [0.22, 7.1, 6.39], [1.5, 9.03, 1.3], [6.53, 8.74, 11.02], [3.2, 9.16, 7.43], [9.34, 6.66, 4.35], [7.0, 10.49, 9.12], [3.82, 9.24, 5.84], [1.67, 0.44, 9.16], [7.64, 5.04, 4.82], [8.66, 0.98, 6.17], [5.91, 5.95, 9.75], [9.35, 7.67, 9.4], [0.01, 0.17, 5.69], [10.82, 9.14, 7.33], [9.62, 6.95, 6.51], [6.51, 1.74, 3.94], [9.92, 10.91, 9.63], [9.08, 10.24, 8.13], [8.04, 1.59, 10.05], [8.66, 8.79, 7.24]], "N": [[9.08, 2.46, 3.86], [3.46, 3.54, 8.72], [7.69, 5.3, 7.7], [1.3, 4.46, 7.24], [7.01, 3.23, 1.95], [7.06, 2.64, 7.84], [3.12, 6.44, 8.16], [9.61, 3.76, 6.48], [0.56, 2.7, 5.16], [5.73, 2.62, 10.6], [10.25, 5.19, 8.9], [1.73, 5.19, 10.13], [7.85, 4.22, 10.25]], "Si": [[10.71, 4.93, 7.24], [3.68, 7.0, 6.63], [5.74, 7.12, 4.53], [5.82, 11.08, 2.03], [5.43, 9.93, 7.46], [2.96, 1.55, 0.56], [2.92, 2.1, 7.8], [8.18, 0.02, 1.95], [1.89, 3.69, 5.75], [6.63, 8.94, 2.77], [8.39, 9.92, 3.98], [7.9, 3.84, 6.79], [8.55, 5.45, 9.2], [4.16, 2.45, 9.89], [10.47, 9.46, 3.17], [9.43, 9.3, 1.12], [3.74, 7.94, 3.2], [7.41, 2.89, 3.71], [3.14, 1.14, 4.61], [2.41, 4.91, 8.55], [6.66, 6.62, 2.39], [9.62, 1.84, 2.31], [2.84, 2.59, 2.65], [5.68, 2.31, 1.25], [8.03, 4.15, 0.87], [2.41, 6.8, 4.76], [0.77, 0.78, 0.46], [3.95, 7.31, 9.46], [6.43, 6.47, 7.45], [0.85, 1.02, 4.81], [5.69, 1.74, 7.1], [5.32, 4.36, 5.32], [6.95, 8.16, 9.71], [10.8, 10.15, 10.57], [9.09, 7.09, 0.55], [5.12, 10.78, 4.44], [1.19, 9.02, 9.28], [1.24, 4.51, 3.06], [0.33, 0.38, 2.69], [9.89, 5.09, 2.11], [0.48, 7.53, 3.76], [2.77, 6.22, 0.07], [0.02, 5.0, 10.41], [3.88, 10.56, 0.79], [3.97, 4.46, 3.44], [7.88, 10.85, 6.06], [4.45, 6.05, 1.84], [7.19, 2.73, 9.6], [10.14, 3.41, 4.85], [1.11, 6.49, 1.68], [2.36, 9.73, 2.35], [3.47, 9.65, 9.79]]}}, "density": {"method": "It's an input.", "g_per_cm3": 2.37}, "pressure": {"method": "The static pressure at that density, in r²SCAN+rVV10 by our DFT code.", "known_error": "It was within 1.5 GPa of VASP's in 19 films. It depends on the quench, and isn't a prediction of a deposited film's stress.", "gpa": 1.1}, "thermal_conductivity": {"method": "Calculated by the harmonic theory of Allen and Feldman, in r²SCAN+rVV10 without spin, by our plane-wave PAW DFT code. That relaxed the cell's atoms again at its volume, to 0.003 eV/Å, and found its force constants by perturbation theory, at 500 eV and the k-point (¼, ¼, ¼). They were interpolated to 4×4×4 wavevectors. The long-ranged forces of the Born charges are left out in this cell, where the filled and empty levels at that k-point, which may be a defect's, lie within 0.5 eV, and the levels there are smeared by 0.05 eV. A mode's diffusivity sums its couplings to the others by the heat flux, and we gave that sum's delta function a Gaussian's standard deviation of 1.6 meV, which is four spacings of the lower half of the modes. The modes have Bose–Einstein statistics, and the structure is frozen at every temperature. Anharmonicity, the long free paths of sound waves, any electrons' heat and a film's interfaces are left out.", "known_error": "It failed its check, and can read far too low. For 17 films of silicon nitride, silicon and carbon at room temperature, it gave a median 0.7 of the measured value, and 0.4 to 1.0 for eight in ten. It told them apart no better than one constant does. Hydrogenated silicon came out at a third of the measured value, and a bulk diamond-like carbon at under a tenth. Three carbon films read 0.8 to 1.5 at room temperature, and 0.4 to 0.9 at 100 K.", "cautions": ["Some of these results are doubtful; see the notes after them."], "at_300_k_w_per_m_k": 0.799, "along_x_y_and_z_at_300_k_w_per_m_k": [0.813, 0.649, 0.935], "by_temperature_w_per_m_k": {"100 K": 0.377, "150 K": 0.552, "200 K": 0.669, "250 K": 0.746, "300 K": 0.799, "400 K": 0.862, "500 K": 0.897, "600 K": 0.918}, "notes_on_the_results": {"cautions": ["In this cell, halving or doubling the Gaussian changes the value at 100 K by 13%."]}}, "run_times": ["r²SCAN+rVV10 relaxation, perturbation theory and Allen–Feldman sums in our DFT code (115 atoms): 573 s on 16 vCPUs (AMD EPYC)."]}